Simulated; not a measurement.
{"formula": "RhAs2", "space_group": "P2_1/c", "property": "lattice thermal conductivity", "of": {"temperature_K": 600}, "method": {"name": "the phonons' Boltzmann equation with three-phonon, four-phonon and isotope scattering, and wave-like tunnelling between branches, on forces from r²SCAN", "program": "Our DFT code, phono3py 4.13 and FourPhonon 1.3, with our own scripts for the force constants", "known_error": "In our test of r²SCAN near 300 K on 44 crystals that are bonded in three dimensions, it lay typically 13% above single crystals' measured values and 50% above polycrystals', and one in ten was off by a factor of 2."}, "notes": ["The conductivity is a mean over directions, for the perfect lattice as it is at 0 K, whether or not that survives to this temperature.", "The force constants were fitted to the forces in 118 randomly displaced supercells, with Born charges found by perturbation theory in our DFT code with r²SCAN.", "The strongest bonds set the cubic forces' share, which says little of a loosely held atom.", "The carriers' medians are weighted by the heat that each mode carries, and that of the free path needn't be the product of the other two. These medians follow whichever modes still carry the heat, so more scattering can raise them.", "Branches are counted from the lowest at each wavevector.", "The phonons' mesh has 729 wavevectors, and a listed mode's share of the heat is that of all its equivalent wavevectors together. The modes nearest Γ also stand for the longer waves that the mesh misses, so their shares, and those of the lowest frequencies, depend on the mesh.", "Tunnelling between branches is in the conductivity, and is left out of the shares of the heat and of the medians.", "The grains' walls are taken to scatter every phonon. The values by axis within one grain have the bulk crystal's tunnelling.", "An element's sites are numbered in the order in which the structure lists them.", "Wavevectors q are in the reciprocal axes of the conventional cell."], "caution": "The crystal's structure or ground state is in some doubt; see the notes after the results.", "values": {"conductivity_W_per_m_K": 13, "conductivity_by_axis_W_per_m_K": {"a": 13, "b": 14, "c": 14}, "principal_conductivities_W_per_m_K": [12, 14, 14], "isotopically_pure_conductivity_W_per_m_K": 13, "conductivity_in_100_nm_grains_W_per_m_K": 8.5, "conductivity_by_axis_within_one_100_nm_grain_W_per_m_K": {"a": 8.0, "b": 9.4, "c": 8.7}, "frequency_below_which_heat_is_carried_in_100_nm_grains_cm-1": {"50%": 103, "90%": 188}, "percent_of_heat_by_the_lowest_three_branches_in_100_nm_grains": 54, "lattice_thermal_diffusivity_mm2_per_s": 5.7, "isochoric_heat_capacity_MJ_per_m3_K": 2.32, "heat_carriers": {"median_free_path_nm": 39, "median_speed_km_per_s": 2.9, "median_lifetime_ps": 13, "percent_of_heat_capacity_that_carries_half_the_heat": 2.3}, "frequency_below_which_heat_is_carried_cm-1": {"50%": 83, "90%": 171}, "percent_of_heat_by_frequency_cm-1": {"0 to 20": 4, "20 to 40": 14, "40 to 60": 16, "60 to 80": 13, "80 to 100": 14, "100 to 120": 11, "120 to 140": 8, "140 to 160": 7, "160 to 180": 4, "180 to 200": 4, "over 200": 5}, "percent_of_heat_by_branch": {"1": 27, "2": 19, "3": 21, "4": 4, "5": 5, "6": 3, "7 to 36": 22}, "modes_that_carry_the_most_heat": [{"branch": 3, "at": "q = (1/9, 0, −1/9)", "equivalent_wavevectors": 2, "frequency_cm-1": 41, "speed_km_per_s": 5.6, "lifetime_ps": 62, "percent_of_heat": 1.5}, {"branch": 1, "at": "q = (1/9, 0, 0)", "equivalent_wavevectors": 2, "frequency_cm-1": 18, "speed_km_per_s": 2.7, "lifetime_ps": 250, "percent_of_heat": 1.5}, {"branch": 3, "at": "q = (0, 0, 1/9)", "equivalent_wavevectors": 2, "frequency_cm-1": 39, "speed_km_per_s": 5.9, "lifetime_ps": 52, "percent_of_heat": 1.4}, {"branch": 1, "at": "q = (0, 0, 1/9)", "equivalent_wavevectors": 2, "frequency_cm-1": 19, "speed_km_per_s": 3.3, "lifetime_ps": 150, "percent_of_heat": 1.3}, {"branch": 1, "at": "q = (0, 1/9, 0)", "equivalent_wavevectors": 2, "frequency_cm-1": 17, "speed_km_per_s": 2.9, "lifetime_ps": 200, "percent_of_heat": 1.2}, {"branch": 3, "at": "q = (0, 1/9, 0)", "equivalent_wavevectors": 2, "frequency_cm-1": 39, "speed_km_per_s": 6.3, "lifetime_ps": 41, "percent_of_heat": 1.2}, {"branch": 3, "at": "q = (0, 1/9, 1/9)", "equivalent_wavevectors": 4, "frequency_cm-1": 52, "speed_km_per_s": 5.8, "lifetime_ps": 28, "percent_of_heat": 1.2}, {"branch": 3, "at": "q = (1/9, 0, 0)", "equivalent_wavevectors": 2, "frequency_cm-1": 39, "speed_km_per_s": 5.7, "lifetime_ps": 47, "percent_of_heat": 1.2}], "heat_capacity_weighted_anharmonic_linewidth_percent_of_frequency": 0.53, "cubic_forces_at_classical_thermal_displacements_percent_of_harmonic": 18, "four_phonon_percent_of_heat_carrying_phonons_scattering": 8, "tunnelling_percent_of_conductivity": 1}, "structure": {"cell": {"a": 6.092, "b": 6.106, "c": 6.178, "beta": 114.17}, "sites": [["Rh", "4e", 0.2278, 0.0009, 0.2114], ["As", "4e", 0.1614, 0.1291, 0.8182], ["As", "4e", 0.3434, 0.6274, 0.1311]], "relaxed_in": "r²SCAN", "starting_structure": "a calculated one from the Materials Project"}, "ground_state": {"method": "r²SCAN", "program": "our DFT code", "energy_above_hull_meV_per_atom": 0, "magnetic_order": "none"}, "notes_on_the_results": {"notes": ["The direction of the lowest principal value lies 17° from the normal to b and c.", "The conductivity would be 13% higher without four-phonon scattering, and 2% lower in the relaxation-time approximation.", "Our own correction for the longest sound waves, which phono3py's mesh samples poorly, gives 9% of the conductivity.", "By the fitted force constants, the lowest optical mode at Γ is 102 cm⁻¹, with 74% of its kinetic energy on As (40% on As1 and 33% on As2) and 26% on Rh; and the lowest mode of the waves that double the cell, at q = (1/2, 0, 0), is 64 cm⁻¹, moving the atoms mostly along c, with 63% of its kinetic energy on As (35% on As1 and 28% on As2) and 37% on Rh.", "A separate calculation of its harmonic spectrum, by frozen waves, found no imaginary mode at its own wavevectors.", "The remaining notes are on the crystal's structure and ground state.", "An estimate puts this formula's other structure higher. It rests on a stored DFT result in ABINIT's r²SCAN, shifted by a fit to the scale of our DFT code's r²SCAN. Only the shift depends on a structure that a learned potential relaxed.", "In r²SCAN, a gap as narrow as this crystal's is often half the real one, or less."]}, "run_times": {"this_property": ["Drawing of randomly displaced supercells: 2 s on 4 vCPUs (AMD EPYC).", "Our DFT code, r²SCAN single point, 88 runs: from 14 s (48 atoms, 2×2×2 k-mesh) to 47 s (36 atoms, 3×3×3 k-mesh) on 16 vCPUs (AMD EPYC), summing to 34 min.", "Our DFT code, r²SCAN single point, 34 runs: from 35 s to 67 s (both of those: 36 atoms, 12 k-points) on 4 vCPUs (AMD EPYC), summing to 29 min.", "Our DFT code, r²SCAN DFPT permittivity and Born charges with their ground state (12 atoms, 180 k-points, further k-points of its own for the field's response): 3.2 min on 16 vCPUs (AMD EPYC).", "phono3py and FourPhonon, phonon Boltzmann transport with three-phonon scattering and randomly sampled four-phonon processes, after a fit of force constants to given forces (12 atoms, 729 three-phonon q-points): 7.0 min on 16 vCPUs (Intel Xeon).", "Together these used 14 vCPU-hours."]}}